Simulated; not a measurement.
{"formula": "HoYCu2O4", "space_group": "P-3m1", "property": "relaxed structure and formation energy", "method": {"name": "r²SCAN", "program": "our DFT code", "known_error": "On compounds of trivalent lanthanides with 4f in the core in our tests, it missed measured volumes by 1.5% and five formation enthalpies by 0.1 eV per atom on average. Its competing phases and elements may have used any of our builds. Put on one zero, their energies agreed within 0.13 meV per atom in nine of ten, but about one magnetic run in fifty ended in another state."}, "notes": ["A learned potential took the relaxation's first steps, and DFT finished it. No distortion of lower symmetry was looked for, except any that an order of spins or orbitals brings, so the crystal may be unstable against one.", "The hull is built from a list of measured and predicted phases of these elements, in the same method. Most of those were relaxed by a learned potential and then loosely by DFT, which in a few left the potential's cell as it was.", "A label such as O1 counts that element's sites, in the structure's order.", "Our list of phases has no other structure of this formula, so none was compared.", "Ho is calculated as trivalent, with its 4f electrons held in the core, so their moment and levels are left out. Its PAW file is pslibrary's, regenerated with an added f projector that was set by agreement with VASP.", "Holding 4f in the core leaves false steps in formation energy from one lanthanide to the next. In our tests against measurement, and relative to La₂O₃, the sesquioxides in plain r²SCAN are bound too weakly by 0.4 eV for each Pr, 0.25 for Nd and 0.1 for Sm, and too strongly by up to 0.1 for Tb to Er and 0.2 for Tm. Gd's and Lu's, with 4f in the valence, are 0.15 and 0.2 too weak on that scale. The steps are smaller in alloys. The energy above the hull mostly cancels these steps. r²SCAN binds monovalent Cu in oxides too weakly against divalent Cu and the metal, by about 0.1 eV for each Cu atom in our test against measurement. So it makes Cu₂O unstable against CuO and Cu, though the real one is stable. A frozen 4f shell overstates the lanthanides' contraction. In our r²SCAN tests against measured cells, insulators' volumes were typically 2% too large with Pr or Nd and 1 to 2% too small with Dy to Tm, against 0.5% too large with Y, La or Lu.", "r²SCAN puts Cu's and Ag's filled d levels too high, so such a compound's gap is typically 0.8 to 1.5 eV too narrow, and can close."], "structure": {"cell": {"a": 3.516, "c": 11.33}, "sites": [["Ho", "1a", 0, 0, 0], ["Y", "1b", 0, 0, 0.5], ["Cu", "2d", "1/3", "2/3", 0.2492], ["O", "2d", "1/3", "2/3", 0.0896], ["O", "2d", "1/3", "2/3", 0.4089]], "relaxed_in": "r²SCAN", "before_relaxation": {"source": "a calculated one from the Open Quantum Materials Database", "space_group": "P-3m1", "cell": {"a": 3.492, "c": 11.417}, "sites": [["Ho", "1a", 0, 0, 0], ["Y", "1b", 0, 0, 0.5], ["Cu", "2d", "1/3", "2/3", 0.2491], ["O", "2d", "1/3", "2/3", 0.0905], ["O", "2d", "1/3", "2/3", 0.4076]]}}, "values": {"formation_energy_eV_per_atom": -2.613, "energy_above_hull_meV_per_atom": 23, "band_gap_eV": 2.97, "gap_is_direct": false, "least_direct_gap_eV": 3.02, "density_g_per_cm3": 6.09, "volume_Å3_per_atom": 15.17, "magnetic_order_without_4f_moments": "none", "dimensions_of_bonding": 3, "is_polar": false, "nearest_neighbours_Å": {"Cu–O": 1.81, "Ho–O": 2.27, "Y–O": 2.28}, "neighbours": {"Ho": "6 O at 2.27 Å [HoO₆ octahedron, angles 78 to 102°]", "Y": "6 O at 2.28 Å [YO₆ octahedron, angles 79 to 101°]", "Cu": "2 O at 1.81 Å (180° apart)", "O1": "1 Cu at 1.81 Å and 3 Ho at 2.27 Å", "O2": "1 Cu at 1.81 Å and 3 Y at 2.28 Å"}, "shortest_distances_of_other_pairs_Å": {"Ho–Cu": 3.48, "Y–Cu": 3.49, "Ho–Ho": 3.52, "Y–Y": 3.52, "Cu–Cu": 3.52}, "lowest_mixture_of_other_formulas": [{"formula": "Ho19Y13O48", "space_group": "P1", "share_of_atoms": 0.526, "formation_energy_eV_per_atom": -3.916, "structure_is_from": "the Materials Project"}, {"formula": "CuO", "space_group": "C2/c", "share_of_atoms": 0.25, "formation_energy_eV_per_atom": -0.771, "structure_is_from": "the Materials Project"}, {"formula": "Cu", "share_of_atoms": 0.125}, {"formula": "Y2O3", "space_group": "Ia-3", "share_of_atoms": 0.099, "formation_energy_eV_per_atom": -3.871, "structure_is_from": "the Materials Project"}], "energy_above_that_mixture_meV_per_atom": 23}, "notes_on_the_results": {"notes": ["Through its 6 O, Ho shares edges with 6 Ho. Through its 6 O, Y shares edges with 6 Y. That count leaves out Cu.", "The formation energy is relative to hcp Ho (taken without spin, though weak 5d moments would lower that metal by about 20 meV per atom in r²SCAN with 4f frozen), hcp Y (ferromagnetic in r²SCAN, unlike the real metal; the moments lower that metal by about 40 meV per Y atom), fcc Cu and O₂ molecules.", "No moments survive from a start with parallel spins.", "The band gap is indirect, from H to M. The least direct gap lies at M."]}, "run_times": {"relaxation_and_ground_state": ["The learned potential PET-OMat, first guess at the structure, which DFT may not use (8 atoms): 8 s on 4 vCPUs (AMD EPYC).", "Our DFT code, r²SCAN single point, 2 runs (8 atoms): 8 s (98 k-points, spin-polarised) and 12 s (432 k-points) on 4 vCPUs (Intel Xeon).", "Our DFT code, r²SCAN relaxation (8 atoms, 98 k-points, 6 steps): 10 s on 4 vCPUs (Intel Xeon).", "Our DFT code, r²SCAN single point with band energies, 2 runs (8 atoms, 98 k-points): 7 s (bands at 11 k-points) and 15 s (bands at 70 k-points) on 4 vCPUs (Intel Xeon).", "Together these used 4.0 vCPU-minutes."]}}